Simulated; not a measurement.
{"formula": "Sr3Cu6P5", "space_group": "Pmmn", "property": "orbital make-up of the electronic states", "method": {"name": "r²SCAN, with Löwdin's projections of the states", "program": "our DFT code", "known_error": "In our tests on 61 crystals, our DFT code and VASP agreed within 0.05 eV on a centre and 1 point on a share nine times in ten, but another choice of orbitals often changes a share by 10 to 60% of itself, and typically moves a centre by 0.1 eV, or by 0.3 for an early metal's d and 0.7 for a metal's p."}, "notes": ["Our DFT code projects the states on free atoms' orbitals, made orthogonal by Löwdin's method, and our own script averages over energy, so counts and shares are approximate.", "A shell's centre is the mean energy of the middle 80% of its filled states, over all its element's atoms, and its marks are the means around their 10% and 90% points. Its count includes its share of the bonds, so a formally empty shell has one too.", "Energies are from the Fermi level, and states are counted down to −12 eV, or −17 for P 3p. A shell may have gaps between its marks, so its centre is a mean and needn't be a level. Weight in a distant band can pull a mark far out, and the centre too.", "Densities of states are of both spins, and are converged to about 5%, except beside narrow peaks and in dips. Those at the Fermi level are averaged over about 0.1 eV, so beside a steep edge they take in its tail.", "The rest of the states lies in shells that aren't named, such as most elements' outer s, or in no orbital, as between the atoms. Most metals' empty p shells aren't projected on, so their neighbours' counts and shares take in part of that weight.", "The empty d shell of Sr is projected on for the shares, and not for the counts.", "The d shell of Sr is wide enough to take in part of the neighbours' states, so its weight at the Fermi level can be too high."], "structure": {"origin_choice": 2, "cell": {"a": 3.957, "b": 12.077, "c": 10.127}, "sites": [["Sr", "2a", 0.25, 0.25, 0.2454], ["Sr", "4e", 0.25, 0.5939, 0.2524], ["Cu", "2b", 0.25, 0.75, 0.5043], ["Cu", "2b", 0.25, 0.75, 0.9871], ["Cu", "4e", 0.25, 0.0778, 0.0074], ["Cu", "4e", 0.25, 0.5657, 0.6107], ["P", "2a", 0.25, 0.25, 0.8923], ["P", "4e", 0.25, 0.1163, 0.506], ["P", "4e", 0.25, 0.5779, 0.8569]], "relaxed_in": "r²SCAN", "starting_structure": "a calculated one from the Alexandria database"}, "values": {"filled_shells": {"Cu 3d": {"electrons_per_atom": 9.7, "centre_eV": -3.21, "lower_mark_eV": -4.4, "upper_mark_eV": -1.8}, "P 3p": {"electrons_per_atom": 4.4, "centre_eV": -3.24, "lower_mark_eV": -5.6, "upper_mark_eV": -0.6}}, "states_at_the_fermi_level_per_eV_per_atom": 0.33, "mean_states_per_eV_per_atom_in_ranges_from_the_fermi_level": {"−1.5 to 0 eV": 0.5, "−0.3 to 0 eV": 0.36, "0 to 0.3 eV": 0.3, "0 to 1.5 eV": 0.19}, "shares_at_the_fermi_level_percent": {"P 3p": 55, "Cu 3d": 25, "Sr 4d": 10, "the rest": 9}, "states_at_the_fermi_level_per_eV_per_atom_of_its_element": {"Sr 4d": 0.16, "Cu 3d": 0.19, "P 3p": 0.51}}, "ground_state": {"method": "r²SCAN", "program": "our DFT code", "energy_above_hull_meV_per_atom": 51, "magnetic_order": "none"}, "notes_on_the_results": {"notes": ["Within 1.5 eV of the Fermi level the density of states, per eV and atom and averaged over about 0.1 eV, is highest (0.65) at the lower end of that range. Within 1.5 eV of the Fermi level it is lowest (0.076) at +0.90 eV."]}, "run_times": {"this_property": ["Our DFT code, r²SCAN single point with density of states, 2 runs (28 atoms, 108 k-points, 714-point k-mesh for the density of states): 2.8 to 3.3 min each on 16 vCPUs (Intel Xeon).", "Of these, the runs added for the analysis of the shells (methods run: r²SCAN) used 45 vCPU-minutes.", "Of these, the runs added for the analysis of the Fermi level (methods run: r²SCAN) used 53 vCPU-minutes.", "A calculation may also rest on runs that weren't added for it."]}}